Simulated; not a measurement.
{"formula": "Ni5Se8", "space_group": "F-43m", "property": "optical response and colour of a metal", "method": {"name": "r²SCAN", "program": "dft", "known_error": "In our tests on 21 metals, its reflectance near 633 nm missed the measured one by 4 percentage points in the median, but by 19 to 28 in copper, TiN and AuAl₂, and in an earlier test by 38 in VN."}, "notes": ["The spectrum is that of independent particles, without local fields or spin–orbit coupling. The free electrons' damping isn't calculated, but taken as 0.1 eV. The transitions between bands are smeared by 0.1 eV, and their lifetimes, which would smooth peaks and dips, are left out.", "A reflectance is a flat surface's at normal incidence, and the colour is that of its mirror reflection in daylight. They and ε are means over polarisations. The film is free-standing and has that mean ε, and the sunlight is AM1.5G. The sphere is far smaller than the wavelength, and a value for a range is a mean over photon energy.", "The lowest plasmon is taken as the first energy at which ε₁ rises through zero with an ε₂ under 2, or under 5 if that zero is sharp. The strongest peak of energy loss can lie far higher."], "values": {"unscreened_plasma_energy_of_free_electrons_eV": 2.93, "lowest_plasmon_eV": 5.26, "interband_onset_eV": null, "reflectance_percent": {"450 nm": 49, "550 nm": 52, "633 nm": 55, "650 nm": 55}, "permittivity_at_633_nm": {"ε1": -3.1, "ε2": 17}, "interband_ε2": {"0.5 eV": 73, "0.75 eV": 38, "1 eV": 36, "1.25 eV": 31, "1.5 eV": 21, "2 eV": 16, "3 eV": 8.7, "5 eV": 4.4}, "plasmonic_quality_−ε1/ε2_at_633_nm": 0.19, "colour_CIELAB": {"L*": 78, "a*": 1, "b*": 3, "C*": 3}, "sunlight_absorbed_by_an_opaque_piece_percent": 43, "daylight_through_a_10_nm_film_percent": 30, "absorption_of_a_small_sphere_in_water_um2_per_um3": {"400 to 700 nm": 22, "700 to 1350 nm": 5.8}, "mean_interband_ε2_from_800_to_2500_nm": 37}, "structure": {"cell": {"a": 9.891}, "sites": [["Ni", "4a", 0, 0, 0], ["Ni", "16e", 0.3778, 0.3778, 0.3778], ["Se", "16e", 0.1339, 0.1339, 0.1339], ["Se", "16e", 0.6164, 0.6164, 0.6164]], "relaxed_in": "r²SCAN", "starting_structure": "a calculated one from the Alexandria database"}, "ground_state": {"method": "r²SCAN", "program": "dft", "energy_above_hull_meV_per_atom": 13, "magnetic_order": "none"}, "notes_on_the_results": {"notes": ["The mean ε₁ first rises through zero at 0.35 eV, but with an ε₂ of 74 that is too damped to count as a plasmon. The lowest zero that is sharp, or has little loss, is the plasmon at 5.26 eV.", "Up to 8 eV, the mean ε₂ of the transitions between bands has a local peak of 73 at 0.5 eV. It is already over 1 at 0.3 eV, the lowest energy that is looked at, so no onset is given. A clear window, in which it stays under 1 just above the plasmon, is looked for only where the plasmon lies under 5 eV.", "Between 0.5 and 5 eV, a small sphere of it in water absorbs with its most prominent peak at 3.94 eV, where its cross-section for each volume is 74 μm² per μm³ and ε is −1.8 + 5.1i. The sphere's plasmon needs ε₁ near −3.5 and a small ε₂."]}, "run_times": {"this_property": ["r²SCAN single point with independent-particle optics (13 atoms, 7×7×7 k-mesh, 207 bands, k·p interpolation between the k-points): 1.8 min on 4 vCPUs (AMD EPYC)."]}}